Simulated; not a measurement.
{"formula": "Sr3Ni2Rh7", "space_group": "R-3m", "property": "magnetic moments under pressure", "method": {"name": "r²SCAN, from cells of slightly less and more volume with the shape and atoms relaxed, at 0 K", "program": "dft", "known_error": "In our tests of r²SCAN on three strongly magnetic metals, the net moment's fall with pressure was within 12% of the measured one in two of them, but three times too small in YFe₂, and in 29 crystals whose d ln m/d ln V was 1 or more, another meta-GGA found no magnetic order in half, and typically differed by a factor of two in the rest."}, "notes": ["The remaining notes are on the crystal's structure and ground state.", "r²SCAN can give a metal moments that are too large, or that the real one lacks, and can choose the wrong order."], "values": {"log_moment_slope_with_log_volume": 5.13, "hydrostatic_bulk_modulus_GPa": 127}, "structure": {"cell": {"a": 5.372, "c": 25.373}, "sites": [["Sr", "3a", 0, 0, 0], ["Sr", "6c", 0, 0, 0.1402], ["Ni", "6c", 0, 0, 0.333], ["Rh", "3b", 0, 0, 0.5], ["Rh", "18h", 0.1654, 0.8346, 0.4108]], "relaxed_in": "r²SCAN", "starting_structure": "a calculated one from the Alexandria database"}, "ground_state": {"method": "r²SCAN", "program": "dft", "energy_above_hull_meV_per_atom": 23, "magnetic_order": "antiferromagnetic"}, "notes_on_the_results": {"notes": ["With 2% less and more volume (steps of 0.02 in ln V), and the shape and atoms relaxed, in the same magnetic order, the pressure changes by +2.67 and −2.41 GPa, which is a bulk modulus of 127 GPa. Each 1% of volume changes a by 0.35% and c by 0.31%.", "The integral of the spin density's size, which is 0.22 μB per atom, changes by −10.40% when squeezed and by +10.13% when stretched, so d ln m/d ln V is 5.13."]}, "run_times": {"this_property": ["r²SCAN relaxation in a fixed cell, 5 runs (12 atoms, 500 k-points, spin-polarised): from 19 s (1 step) to 3.2 min (4 steps) on 16 vCPUs, summing to 8.0 min."]}}